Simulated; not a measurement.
{"material": "amorphous Ga₀.₆Pr₀.₄O₀.₉₁N₀.₃₉ on GaN", "family": "amorphous insulators on GaN and silicon carbide", "design": {"channel": "GaN", "host": "Ga", "guest": "Pr", "share": 0.4, "nitrogen": 0.3}, "what": "one periodic stack of amorphous Ga₀.₆Pr₀.₄O₀.₉₁N₀.₃₉ and GaN(0001), with two interfaces", "formula": "Ga150Pr20H18N142O51", "method": "Quenched from the melt with the learned potential PET-MAD, and partly relaxed in r²SCAN (our DFT code) with the channel's inner planes held. The barriers use this stack's line-up, HSE06 edges for the channel, and dielectric-dependent PBE0 edges for the vibrating glass. The channel is two mirrored halves, whose backs are capped with hydrogen and face each other across a gap.", "check_against_measurements": {"summary": "Barriers for holes were compared with 18 photoemission values from three groups, mostly of simple oxides on GaN. A change of insulator within one group's values was 0.63 eV off, against 1.03 eV for predicting no change, but among the metal oxides alone it was hardly better than predicting no change. Barriers for electrons failed the same check (1.6 eV off, no better than no change), and oxynitrides, the interface's own dipole and the other properties are unchecked.", "properties": {"barrier for holes": {"bar": "missed, with an error in a change of 0.63 eV, where 0.5 was allowed and predicting no change gives 1.03", "least_change_taken_as_resolved": "0.65 eV"}}, "failed": {"barrier for electrons": "an error in a change of 1.63 eV, against a bar of 0.50 and 1.60 for predicting no change"}}, "known_limit": "Against 12 measured cases on GaN and SiC, ten of this method's conduction edges were within about 0.8 eV, as often high as low. MgO's was about 3 eV too low, and that of an oxide of Al and Ti 1.5 eV too high. So a change in the barrier for electrons between insulators was no better than predicting none. Where our DFT code holds a lanthanide's 4f shell in the core, it uses pslibrary's PAW files with an added f projector. That projector was set by agreement with VASP, so a repeat in VASP isn't wholly independent.", "caveats": ["The learned potential treated Pr as La. DFT has Pr with its 4f shell in the core, so the edges leave out any 4f levels.", "By our own rule, a cell is partly crystallised if its cations' strongest Bragg peak is over half a perfect crystal's. Glassy ones have 0.15 to 0.4 of it, and some lie between.", "The hybrid's gaps of these glasses can miss those of real films by about 2 eV either way. Silica's is 9.9 eV against a measured 8.9 (Afanas'ev and Stesmans, 2000), and MgO's barriers on GaN are 2.3 eV for holes and 0.1 for electrons, against a measured 1.2 and 2.8 (Supardan and colleagues, 2019)."], "against_photoemission": "This very pair wasn't compared. In the check's Ga₂O₃ on GaN, the insulator's conduction edge over the channel's valence edge is 0.38 eV below one group's measured value, and the barrier for holes is within 0.1 eV of one group's measured value. Nitrogen moves the valence edge, and this design may miss by another amount.", "quench_ps": 13.8, "partly_crystallised": false, "strongest_bragg_peak_of_the_cations": 0.252, "barriers_ev": {"electrons": 0.029, "holes": 0.624}, "r2scan_gap_at_one_k_point_ev": 1.604, "largest_force_left_ev_angstrom": 0.083, "structure_from_learned_potential": {"lattice_angstrom": [[9.567, 5.524, 0.0], [-9.567, 5.524, 0.0], [0.0, 0.0, 47.94]], "sites_fractional": [["Ga", 0.0035, 0.5021, 0.5861], ["Ga", 0.1675, 0.8323, 0.5815], ["Ga", 0.9987, 0.0004, 0.5854], ["Ga", 0.1673, 0.3291, 0.5887], ["Ga", 0.3362, 0.6608, 0.5875], ["Ga", 0.3323, 0.1633, 0.583], ["Ga", 0.5, 0.493, 0.5868], ["Ga", 0.6675, 0.8307, 0.5826], ["Ga", 0.4943, 0.993, 0.5881], ["Ga", 0.6691, 0.3306, 0.5848], ["Ga", 0.8323, 0.663, 0.5832], ["Ga", 0.8292, 0.1597, 0.5858], ["N", 0.1708, 0.6636, 0.5722], ["N", 0.3358, 0.9983, 0.5711], ["N", 0.1648, 0.1654, 0.5719], ["N", 0.3325, 0.4944, 0.5732], ["N", 0.496, 0.8298, 0.5726], ["N", 0.5023, 0.3302, 0.5718], ["N", 0.6641, 0.6588, 0.5705], ["N", 0.8361, 0.0006, 0.5708], ["N", 0.6618, 0.1594, 0.573], ["N", 0.836, 0.4972, 0.5716], ["N", 0.9979, 0.8331, 0.5713], ["N", 1.0, 0.3313, 0.5742], ["Ga", 0.1676, 0.6651, 0.5312], ["Ga", 0.335, 0.0004, 0.5306], ["Ga", 0.1659, 0.167, 0.5312], ["Ga", 0.3332, 0.4992, 0.5321], ["Ga", 0.4984, 0.8329, 0.5316], ["Ga", 0.5009, 0.3341, 0.5311], ["Ga", 0.6657, 0.6649, 0.5306], ["Ga", 0.8343, 0.0006, 0.5306], ["Ga", 0.6655, 0.1649, 0.5317], ["Ga", 0.8339, 0.4994, 0.5309], ["Ga", 0.9992, 0.8339, 0.5306], ["Ga", 0.0006, 0.3329, 0.5323], ["N", 0.0, 0.5, 0.5177], ["N", 0.1667, 0.8333, 0.5177], ["N", 0.0, 0.0, 0.5177], ["N", 0.1667, 0.3333, 0.5177], ["N", 0.3333, 0.6667, 0.5177], ["N", 0.3333, 0.1667, 0.5177], ["N", 0.5, 0.5, 0.5177], ["N", 0.6667, 0.8333, 0.5177], ["N", 0.5, 0.0, 0.5177], ["N", 0.6667, 0.3333, 0.5177], ["N", 0.8333, 0.6667, 0.5177], ["N", 0.8333, 0.1667, 0.5177], ["Ga", 0.0, 0.5, 0.4769], ["Ga", 0.1667, 0.8333, 0.4769], ["Ga", 0.0, 0.0, 0.4769], ["Ga", 0.1667, 0.3333, 0.4769], ["Ga", 0.3333, 0.6667, 0.4769], ["Ga", 0.3333, 0.1667, 0.4769], ["Ga", 0.5, 0.5, 0.4769], ["Ga", 0.6667, 0.8333, 0.4769], ["Ga", 0.5, 0.0, 0.4769], ["Ga", 0.6667, 0.3333, 0.4769], ["Ga", 0.8333, 0.6667, 0.4769], ["Ga", 0.8333, 0.1667, 0.4769], ["N", 0.1667, 0.6667, 0.4636], ["N", 0.3333, 1.0, 0.4636], ["N", 0.1667, 0.1667, 0.4636], ["N", 0.3333, 0.5, 0.4636], ["N", 0.5, 0.8333, 0.4636], ["N", 0.5, 0.3333, 0.4636], ["N", 0.6667, 0.6667, 0.4636], ["N", 0.8333, 1.0, 0.4636], ["N", 0.6667, 0.1667, 0.4636], ["N", 0.8333, 0.5, 0.4636], ["N", 0.0, 0.8333, 0.4636], ["N", 1.0, 0.3333, 0.4636], ["Ga", 0.1667, 0.6667, 0.4227], ["Ga", 0.3333, 1.0, 0.4227], ["Ga", 0.1667, 0.1667, 0.4227], ["Ga", 0.3333, 0.5, 0.4227], ["Ga", 0.5, 0.8333, 0.4227], ["Ga", 0.5, 0.3333, 0.4227], ["Ga", 0.6667, 0.6667, 0.4227], ["Ga", 0.8333, 1.0, 0.4227], ["Ga", 0.6667, 0.1667, 0.4227], ["Ga", 0.8333, 0.5, 0.4227], ["Ga", 0.0, 0.8333, 0.4227], ["Ga", 1.0, 0.3333, 0.4227], ["N", 0.0, 0.5, 0.4094], ["N", 0.1667, 0.8333, 0.4094], ["N", 0.0, 0.0, 0.4094], ["N", 0.1667, 0.3333, 0.4094], ["N", 0.3333, 0.6667, 0.4094], ["N", 0.3333, 0.1667, 0.4094], ["N", 0.5, 0.5, 0.4094], ["N", 0.6667, 0.8333, 0.4094], ["N", 0.5, 0.0, 0.4094], ["N", 0.6667, 0.3333, 0.4094], ["N", 0.8333, 0.6667, 0.4094], ["N", 0.8333, 0.1667, 0.4094], ["Ga", 0.0, 0.5, 0.3686], ["Ga", 0.1667, 0.8333, 0.3686], ["Ga", 0.0, 0.0, 0.3686], ["Ga", 0.1667, 0.3333, 0.3686], ["Ga", 0.3333, 0.6667, 0.3686], ["Ga", 0.3333, 0.1667, 0.3686], ["Ga", 0.5, 0.5, 0.3686], ["Ga", 0.6667, 0.8333, 0.3686], ["Ga", 0.5, 0.0, 0.3686], ["Ga", 0.6667, 0.3333, 0.3686], ["Ga", 0.8333, 0.6667, 0.3686], ["Ga", 0.8333, 0.1667, 0.3686], ["N", 0.1667, 0.6667, 0.3552], ["N", 0.3333, 1.0, 0.3552], ["N", 0.1667, 0.1667, 0.3552], ["N", 0.3333, 0.5, 0.3552], ["N", 0.5, 0.8333, 0.3552], ["N", 0.5, 0.3333, 0.3552], ["N", 0.6667, 0.6667, 0.3552], ["N", 0.8333, 1.0, 0.3552], ["N", 0.6667, 0.1667, 0.3552], ["N", 0.8333, 0.5, 0.3552], ["N", 0.0, 0.8333, 0.3552], ["N", 1.0, 0.3333, 0.3552], ["H", 0.3333, 1.0, 0.3339], ["H", 0.1667, 0.1667, 0.3339], ["H", 0.3333, 0.5, 0.3339], ["H", 0.5, 0.8333, 0.3339], ["H", 0.6667, 0.6667, 0.3339], ["H", 0.6667, 0.1667, 0.3339], ["H", 0.8333, 0.5, 0.3339], ["H", 0.0, 0.8333, 0.3339], ["H", 1.0, 0.3333, 0.3339], ["Ga", 0.0006, 0.5, 0.9995], ["Ga", 0.1649, 0.8411, 0.0006], ["Ga", 0.0012, 0.9959, 0.0082], ["Ga", 0.1678, 0.3332, 0.9994], ["Ga", 0.3286, 0.6687, 0.0015], ["Ga", 0.3379, 0.1676, 0.9998], ["Ga", 0.5, 0.5037, 0.997], ["Ga", 0.6682, 0.8338, 0.0009], ["Ga", 0.5028, 0.0004, 0.9987], ["Ga", 0.6649, 0.3308, 0.0006], ["Ga", 0.831, 0.662, 0.0001], ["Ga", 0.8396, 0.1717, 0.9975], ["N", 0.1632, 0.6704, 0.0136], ["N", 0.3397, 0.004, 0.0136], ["N", 0.17, 0.1651, 0.0137], ["N", 0.3332, 0.5015, 0.0132], ["N", 0.5011, 0.835, 0.0134], ["N", 0.5006, 0.3377, 0.0127], ["N", 0.6658, 0.6656, 0.013], ["N", 0.8353, 0.0031, 0.0129], ["N", 0.6711, 0.1662, 0.0125], ["N", 0.832, 0.4967, 0.0135], ["N", 0.9919, 0.826, 0.0159], ["N", 0.0021, 0.3338, 0.0134], ["Ga", 0.1658, 0.6667, 0.0542], ["Ga", 0.3349, 0.0008, 0.0541], ["Ga", 0.1694, 0.1687, 0.055], ["Ga", 0.3341, 0.5003, 0.0538], ["Ga", 0.4998, 0.834, 0.0541], ["Ga", 0.5005, 0.3348, 0.0537], ["Ga", 0.6662, 0.6656, 0.0538], ["Ga", 0.8316, 0.0009, 0.0548], ["Ga", 0.6673, 0.1664, 0.0536], ["Ga", 0.8336, 0.4995, 0.0541], ["Ga", 0.9989, 0.8303, 0.0559], ["Ga", 0.0001, 0.3334, 0.0538], ["N", 0.0, 0.5, 0.0675], ["N", 0.1667, 0.8333, 0.0675], ["N", 0.0, 0.0, 0.0675], ["N", 0.1667, 0.3333, 0.0675], ["N", 0.3333, 0.6667, 0.0675], ["N", 0.3333, 0.1667, 0.0675], ["N", 0.5, 0.5, 0.0675], ["N", 0.6667, 0.8333, 0.0675], ["N", 0.5, 0.0, 0.0675], ["N", 0.6667, 0.3333, 0.0675], ["N", 0.8333, 0.6667, 0.0675], ["N", 0.8333, 0.1667, 0.0675], ["Ga", 0.0, 0.5, 0.1084], ["Ga", 0.1667, 0.8333, 0.1084], ["Ga", 0.0, 0.0, 0.1084], ["Ga", 0.1667, 0.3333, 0.1084], ["Ga", 0.3333, 0.6667, 0.1084], ["Ga", 0.3333, 0.1667, 0.1084], ["Ga", 0.5, 0.5, 0.1084], ["Ga", 0.6667, 0.8333, 0.1084], ["Ga", 0.5, 0.0, 0.1084], ["Ga", 0.6667, 0.3333, 0.1084], ["Ga", 0.8333, 0.6667, 0.1084], ["Ga", 0.8333, 0.1667, 0.1084], ["N", 0.1667, 0.6667, 0.1217], ["N", 0.3333, 1.0, 0.1217], ["N", 0.1667, 0.1667, 0.1217], ["N", 0.3333, 0.5, 0.1217], ["N", 0.5, 0.8333, 0.1217], ["N", 0.5, 0.3333, 0.1217], ["N", 0.6667, 0.6667, 0.1217], ["N", 0.8333, 1.0, 0.1217], ["N", 0.6667, 0.1667, 0.1217], ["N", 0.8333, 0.5, 0.1217], ["N", 0.0, 0.8333, 0.1217], ["N", 1.0, 0.3333, 0.1217], ["Ga", 0.1667, 0.6667, 0.1625], ["Ga", 0.3333, 1.0, 0.1625], ["Ga", 0.1667, 0.1667, 0.1625], ["Ga", 0.3333, 0.5, 0.1625], ["Ga", 0.5, 0.8333, 0.1625], ["Ga", 0.5, 0.3333, 0.1625], ["Ga", 0.6667, 0.6667, 0.1625], ["Ga", 0.8333, 1.0, 0.1625], ["Ga", 0.6667, 0.1667, 0.1625], ["Ga", 0.8333, 0.5, 0.1625], ["Ga", 0.0, 0.8333, 0.1625], ["Ga", 1.0, 0.3333, 0.1625], ["N", 0.0, 0.5, 0.1759], ["N", 0.1667, 0.8333, 0.1759], ["N", 0.0, 0.0, 0.1759], ["N", 0.1667, 0.3333, 0.1759], ["N", 0.3333, 0.6667, 0.1759], ["N", 0.3333, 0.1667, 0.1759], ["N", 0.5, 0.5, 0.1759], ["N", 0.6667, 0.8333, 0.1759], ["N", 0.5, 0.0, 0.1759], ["N", 0.6667, 0.3333, 0.1759], ["N", 0.8333, 0.6667, 0.1759], ["N", 0.8333, 0.1667, 0.1759], ["Ga", 0.0, 0.5, 0.2167], ["Ga", 0.1667, 0.8333, 0.2167], ["Ga", 0.0, 0.0, 0.2167], ["Ga", 0.1667, 0.3333, 0.2167], ["Ga", 0.3333, 0.6667, 0.2167], ["Ga", 0.3333, 0.1667, 0.2167], ["Ga", 0.5, 0.5, 0.2167], ["Ga", 0.6667, 0.8333, 0.2167], ["Ga", 0.5, 0.0, 0.2167], ["Ga", 0.6667, 0.3333, 0.2167], ["Ga", 0.8333, 0.6667, 0.2167], ["Ga", 0.8333, 0.1667, 0.2167], ["N", 0.1667, 0.6667, 0.2301], ["N", 0.3333, 1.0, 0.2301], ["N", 0.1667, 0.1667, 0.2301], ["N", 0.3333, 0.5, 0.2301], ["N", 0.5, 0.8333, 0.2301], ["N", 0.5, 0.3333, 0.2301], ["N", 0.6667, 0.6667, 0.2301], ["N", 0.8333, 1.0, 0.2301], ["N", 0.6667, 0.1667, 0.2301], ["N", 0.8333, 0.5, 0.2301], ["N", 0.0, 0.8333, 0.2301], ["N", 1.0, 0.3333, 0.2301], ["H", 0.3333, 1.0, 0.2513], ["H", 0.1667, 0.1667, 0.2513], ["H", 0.3333, 0.5, 0.2513], ["H", 0.5, 0.8333, 0.2513], ["H", 0.6667, 0.6667, 0.2513], ["H", 0.6667, 0.1667, 0.2513], ["H", 0.8333, 0.5, 0.2513], ["H", 0.0, 0.8333, 0.2513], ["H", 1.0, 0.3333, 0.2513], ["Pr", 0.4254, 0.2881, 0.8757], ["O", 0.5473, 0.7603, 0.9147], ["O", 0.4718, 0.0372, 0.6969], ["Ga", 0.0083, 0.2737, 0.809], ["Ga", 0.2156, 0.2697, 0.7532], ["Ga", 0.4795, 0.6854, 0.9499], ["N", 0.5708, 0.9798, 0.8689], ["N", 0.379, 0.8074, 0.8197], ["Ga", 0.2237, 0.4807, 0.7016], ["O", 0.0022, 0.5202, 0.6258], ["N", 0.8491, 0.7148, 0.8691], ["O", 0.2749, 0.7768, 0.8933], ["Ga", 0.6727, 0.8485, 0.7528], ["Ga", 0.3325, 0.3602, 0.9437], ["N", 0.6651, 0.8739, 0.7909], ["N", 0.4041, 0.5514, 0.7925], ["O", 0.4735, 0.9799, 0.6281], ["Ga", 0.6407, 0.0994, 0.7124], ["Pr", 0.1898, 0.0507, 0.8166], ["N", 0.2918, 0.7349, 0.7545], ["O", 0.0705, 0.1098, 0.738], ["Pr", 0.1604, 0.7334, 0.9371], ["O", 0.3602, 0.1993, 0.96], ["N", 0.3731, 0.4866, 0.683], ["Ga", 0.7298, 0.4158, 0.7063], ["O", 0.7268, 0.5431, 0.731], ["O", 0.573, 0.5046, 0.8931], ["Ga", 0.8247, 0.475, 0.9478], ["Ga", 0.345, 0.6002, 0.7594], ["Ga", 0.3467, 0.4837, 0.6418], ["O", 0.692, 0.3394, 0.6239], ["O", 0.0247, 0.0036, 0.6261], ["O", 0.2546, 0.308, 0.8482], ["Pr", 0.7254, 0.6908, 0.9237], ["N", 0.1592, 0.3056, 0.9607], ["O", 0.8625, 0.1757, 0.9583], ["Ga", 0.3134, 0.8342, 0.7865], ["Ga", 0.0004, 0.8285, 0.6351], ["Ga", 0.1885, 0.1649, 0.6421], ["N", 0.3787, 0.287, 0.7377], ["O", 0.659, 0.3246, 0.9607], ["N", 0.142, 0.8869, 0.9648], ["Ga", 0.3307, 0.3943, 0.8153], ["Pr", 0.9863, 0.9357, 0.6975], ["Ga", 0.5004, 0.1675, 0.944], ["N", 0.4899, 0.1373, 0.9052], ["N", 0.4926, 0.5229, 0.9565], ["N", 0.6882, 0.3514, 0.8578], ["O", 0.8136, 0.8254, 0.7368], ["Pr", 0.4932, 0.1918, 0.652], ["N", 0.5109, 0.4954, 0.6274], ["N", 0.8353, 0.6643, 0.6246], ["O", 0.7256, 0.2816, 0.7313], ["Pr", 0.6178, 0.6287, 0.7005], ["Pr", 0.9595, 0.317, 0.6523], ["O", 0.261, 0.2636, 0.9096], ["O", 0.5235, 0.6688, 0.7413], ["Ga", 0.3638, 0.3134, 0.6967], ["O", 0.5715, 0.695, 0.8409], ["O", 0.28, 0.9773, 0.7789], ["O", 0.4542, 0.319, 0.8117], ["O", 0.1566, 0.8338, 0.6195], ["Pr", 0.553, 0.4558, 0.7691], ["Pr", 0.6985, 0.0146, 0.9265], ["O", 0.1891, 0.6273, 0.6969], ["Ga", 0.3246, 0.9664, 0.8893], ["Pr", 0.2434, 0.7663, 0.6533], ["Pr", 0.6602, 0.9545, 0.6516], ["Ga", 0.833, 0.5056, 0.639], ["O", 0.6615, 0.8314, 0.9624], ["O", 0.8791, 0.0979, 0.8209], ["O", 0.8998, 0.2728, 0.7785], ["O", 0.2095, 0.434, 0.7411], ["O", 0.0651, 0.3176, 0.6932], ["O", 0.0359, 0.0117, 0.8557], ["Ga", 0.1389, 0.6755, 0.7302], ["Pr", 0.3124, 0.0397, 0.7308], ["O", 0.1659, 0.2621, 0.7924], ["Pr", 0.0562, 0.2144, 0.8777], ["O", 0.329, 0.1596, 0.6212], ["O", 0.816, 0.1402, 0.6243], ["O", 0.6909, 0.0133, 0.7387], ["O", 0.3437, 0.038, 0.8512], ["Ga", 0.8339, 0.3927, 0.7667], ["N", 0.6021, 0.1309, 0.8101], ["N", 0.2483, 0.1386, 0.6789], ["O", 0.5598, 0.369, 0.6885], ["O", 0.8414, 0.4515, 0.6755], ["O", 0.761, 0.8212, 0.6768], ["O", 0.8255, 0.6367, 0.9617], ["O", 0.0524, 0.8113, 0.6705], ["O", 0.0822, 0.4099, 0.9074], ["Ga", 0.0317, 0.3527, 0.9454], ["O", 0.3274, 0.6415, 0.6278], ["O", 0.8217, 0.2197, 0.8931], ["O", 0.0971, 0.8245, 0.7282], ["N", 0.7483, 0.4559, 0.7906], ["O", 0.8917, 0.9473, 0.9114], ["O", 0.0422, 0.3759, 0.8408], ["Ga", 0.6687, 0.67, 0.6314], ["Pr", 0.8118, 0.852, 0.8327], ["Pr", 0.932, 0.2122, 0.7305], ["Ga", 0.6447, 0.1729, 0.8788], ["Ga", 0.647, 0.3165, 0.8183], ["Pr", 0.1073, 0.0451, 0.9413], ["O", 0.5191, 0.0232, 0.9599], ["Ga", 0.7318, 0.5271, 0.8754], ["Pr", 0.9562, 0.456, 0.8762], ["O", 0.7832, 0.1411, 0.6873], ["O", 0.9826, 0.8588, 0.8021], ["Pr", 0.9193, 0.7234, 0.7633], ["O", 0.3289, 0.6916, 0.9627], ["O", 0.9745, 0.5375, 0.7463], ["O", 0.8337, 0.5179, 0.9101], ["Ga", 0.4997, 0.7334, 0.8094], ["Ga", 0.7175, 0.062, 0.8007], ["N", 0.1544, 0.9338, 0.9055], ["Ga", 0.9961, 0.8768, 0.8843], ["Ga", 0.4795, 0.9916, 0.8359], ["N", 0.6892, 0.8335, 0.6202], ["N", 0.9934, 0.491, 0.9597], ["Pr", 0.435, 0.7316, 0.8729], ["N", 0.1746, 0.3225, 0.6294]]}, "structure_after_r2scan": {"lattice_angstrom": [[9.567, 5.524, 0.0], [-9.567, 5.524, 0.0], [0.0, 0.0, 47.94]], "sites_fractional": [["Ga", 0.0012, 0.5021, 0.5858], ["Ga", 0.1672, 0.8324, 0.5816], ["Ga", 0.9979, 1.0, 0.5855], ["Ga", 0.1667, 0.3302, 0.5888], ["Ga", 0.3344, 0.6617, 0.588], ["Ga", 0.3315, 0.1654, 0.5834], ["Ga", 0.5029, 0.4985, 0.5882], ["Ga", 0.6666, 0.831, 0.5825], ["Ga", 0.4938, 0.9944, 0.5876], ["Ga", 0.6674, 0.3312, 0.5847], ["Ga", 0.8306, 0.664, 0.5838], ["Ga", 0.8291, 0.1606, 0.5852], ["N", 0.1695, 0.6636, 0.5722], ["N", 0.335, 0.0001, 0.5712], ["N", 0.1639, 0.1658, 0.5721], ["N", 0.3331, 0.4963, 0.5737], ["N", 0.4942, 0.8306, 0.5725], ["N", 0.5011, 0.3327, 0.5722], ["N", 0.6642, 0.6603, 0.5705], ["N", 0.8363, 0.0015, 0.5706], ["N", 0.6613, 0.1606, 0.5727], ["N", 0.8342, 0.4982, 0.5716], ["N", 0.9978, 0.8333, 0.5714], ["N", 0.9996, 0.3324, 0.5739], ["Ga", 0.1676, 0.6652, 0.5313], ["Ga", 0.335, 0.0008, 0.5308], ["Ga", 0.1657, 0.1671, 0.5314], ["Ga", 0.3336, 0.4995, 0.5325], ["Ga", 0.4979, 0.8329, 0.5317], ["Ga", 0.5007, 0.3347, 0.5315], ["Ga", 0.6656, 0.6648, 0.5307], ["Ga", 0.8344, 0.0007, 0.5306], ["Ga", 0.6654, 0.1652, 0.5316], ["Ga", 0.8336, 0.4997, 0.531], ["Ga", 0.9989, 0.8338, 0.5308], ["Ga", 0.0007, 0.3332, 0.5322], ["N", 0.0, 0.5, 0.5177], ["N", 0.1667, 0.8333, 0.5177], ["N", 0.0, 0.0, 0.5177], ["N", 0.1667, 0.3333, 0.5177], ["N", 0.3333, 0.6667, 0.5177], ["N", 0.3333, 0.1667, 0.5177], ["N", 0.5, 0.5, 0.5177], ["N", 0.6667, 0.8333, 0.5177], ["N", 0.5, 0.0, 0.5177], ["N", 0.6667, 0.3333, 0.5177], ["N", 0.8333, 0.6667, 0.5177], ["N", 0.8333, 0.1667, 0.5177], ["Ga", 0.0, 0.5, 0.4769], ["Ga", 0.1667, 0.8333, 0.4769], ["Ga", 0.0, 0.0, 0.4769], ["Ga", 0.1667, 0.3333, 0.4769], ["Ga", 0.3333, 0.6667, 0.4769], ["Ga", 0.3333, 0.1667, 0.4769], ["Ga", 0.5, 0.5, 0.4769], ["Ga", 0.6667, 0.8333, 0.4769], ["Ga", 0.5, 0.0, 0.4769], ["Ga", 0.6667, 0.3333, 0.4769], ["Ga", 0.8333, 0.6667, 0.4769], ["Ga", 0.8333, 0.1667, 0.4769], ["N", 0.1667, 0.6667, 0.4636], ["N", 0.3333, 1.0, 0.4636], ["N", 0.1667, 0.1667, 0.4636], ["N", 0.3333, 0.5, 0.4636], ["N", 0.5, 0.8333, 0.4636], ["N", 0.5, 0.3333, 0.4636], ["N", 0.6667, 0.6667, 0.4636], ["N", 0.8333, 1.0, 0.4636], ["N", 0.6667, 0.1667, 0.4636], ["N", 0.8333, 0.5, 0.4636], ["N", 0.0, 0.8333, 0.4636], ["N", 1.0, 0.3333, 0.4636], ["Ga", 0.1667, 0.6667, 0.4227], ["Ga", 0.3333, 1.0, 0.4227], ["Ga", 0.1667, 0.1667, 0.4227], ["Ga", 0.3333, 0.5, 0.4227], ["Ga", 0.5, 0.8333, 0.4227], ["Ga", 0.5, 0.3333, 0.4227], ["Ga", 0.6667, 0.6667, 0.4227], ["Ga", 0.8333, 1.0, 0.4227], ["Ga", 0.6667, 0.1667, 0.4227], ["Ga", 0.8333, 0.5, 0.4227], ["Ga", 0.0, 0.8333, 0.4227], ["Ga", 1.0, 0.3333, 0.4227], ["N", 0.0, 0.5, 0.4094], ["N", 0.1667, 0.8333, 0.4094], ["N", 0.0, 0.0, 0.4094], ["N", 0.1667, 0.3333, 0.4094], ["N", 0.3333, 0.6667, 0.4094], ["N", 0.3333, 0.1667, 0.4094], ["N", 0.5, 0.5, 0.4094], ["N", 0.6667, 0.8333, 0.4094], ["N", 0.5, 0.0, 0.4094], ["N", 0.6667, 0.3333, 0.4094], ["N", 0.8333, 0.6667, 0.4094], ["N", 0.8333, 0.1667, 0.4094], ["Ga", 0.0, 0.5, 0.3686], ["Ga", 0.1667, 0.8333, 0.3686], ["Ga", 0.0, 0.0, 0.3686], ["Ga", 0.1667, 0.3333, 0.3686], ["Ga", 0.3333, 0.6667, 0.3686], ["Ga", 0.3333, 0.1667, 0.3686], ["Ga", 0.5, 0.5, 0.3686], ["Ga", 0.6667, 0.8333, 0.3686], ["Ga", 0.5, 0.0, 0.3686], ["Ga", 0.6667, 0.3333, 0.3686], ["Ga", 0.8333, 0.6667, 0.3686], ["Ga", 0.8333, 0.1667, 0.3686], ["N", 0.1667, 0.6667, 0.3552], ["N", 0.3333, 1.0, 0.3552], ["N", 0.1667, 0.1667, 0.3552], ["N", 0.3333, 0.5, 0.3552], ["N", 0.5, 0.8333, 0.3552], ["N", 0.5, 0.3333, 0.3552], ["N", 0.6667, 0.6667, 0.3552], ["N", 0.8333, 1.0, 0.3552], ["N", 0.6667, 0.1667, 0.3552], ["N", 0.8333, 0.5, 0.3552], ["N", 0.0, 0.8333, 0.3552], ["N", 1.0, 0.3333, 0.3552], ["H", 0.3333, 1.0, 0.3339], ["H", 0.1667, 0.1667, 0.3339], ["H", 0.3333, 0.5, 0.3339], ["H", 0.5, 0.8333, 0.3339], ["H", 0.6667, 0.6667, 0.3339], ["H", 0.6667, 0.1667, 0.3339], ["H", 0.8333, 0.5, 0.3339], ["H", 0.0, 0.8333, 0.3339], ["H", 1.0, 0.3333, 0.3339], ["Ga", 0.0012, 0.5024, 0.9991], ["Ga", 0.1648, 0.8433, 0.0005], ["Ga", 0.0037, 0.9959, 0.0069], ["Ga", 0.1681, 0.3345, 0.999], ["Ga", 0.3284, 0.6711, 0.0009], ["Ga", 0.3384, 0.1696, 0.9991], ["Ga", 0.5005, 0.5072, 0.9964], ["Ga", 0.6697, 0.8364, 0.0006], ["Ga", 0.5038, 0.0026, 0.998], ["Ga", 0.6656, 0.3327, 0.9999], ["Ga", 0.8314, 0.6639, 0.9998], ["Ga", 0.8405, 0.1738, 0.9975], ["N", 0.1638, 0.6725, 0.0134], ["N", 0.3409, 0.0064, 0.0132], ["N", 0.1711, 0.1668, 0.0134], ["N", 0.3335, 0.504, 0.0128], ["N", 0.5018, 0.8369, 0.013], ["N", 0.5016, 0.3401, 0.0122], ["N", 0.6665, 0.6678, 0.0128], ["N", 0.8377, 0.0051, 0.0126], ["N", 0.6715, 0.1683, 0.0123], ["N", 0.8321, 0.498, 0.0132], ["N", 0.9916, 0.826, 0.0162], ["N", 0.003, 0.3363, 0.0132], ["Ga", 0.1659, 0.667, 0.054], ["Ga", 0.3352, 0.0013, 0.0538], ["Ga", 0.1693, 0.1687, 0.0547], ["Ga", 0.334, 0.5007, 0.0534], ["Ga", 0.4997, 0.8343, 0.0538], ["Ga", 0.5006, 0.3352, 0.0533], ["Ga", 0.6662, 0.6658, 0.0536], ["Ga", 0.8324, 0.0011, 0.0544], ["Ga", 0.6672, 0.1667, 0.0533], ["Ga", 0.8334, 0.4996, 0.0538], ["Ga", 0.9986, 0.8304, 0.0559], ["Ga", 0.0003, 0.3338, 0.0536], ["N", 0.0, 0.5, 0.0675], ["N", 0.1667, 0.8333, 0.0675], ["N", 0.0, 0.0, 0.0675], ["N", 0.1667, 0.3333, 0.0675], ["N", 0.3333, 0.6667, 0.0675], ["N", 0.3333, 0.1667, 0.0675], ["N", 0.5, 0.5, 0.0675], ["N", 0.6667, 0.8333, 0.0675], ["N", 0.5, 0.0, 0.0675], ["N", 0.6667, 0.3333, 0.0675], ["N", 0.8333, 0.6667, 0.0675], ["N", 0.8333, 0.1667, 0.0675], ["Ga", 0.0, 0.5, 0.1084], ["Ga", 0.1667, 0.8333, 0.1084], ["Ga", 0.0, 0.0, 0.1084], ["Ga", 0.1667, 0.3333, 0.1084], ["Ga", 0.3333, 0.6667, 0.1084], ["Ga", 0.3333, 0.1667, 0.1084], ["Ga", 0.5, 0.5, 0.1084], ["Ga", 0.6667, 0.8333, 0.1084], ["Ga", 0.5, 0.0, 0.1084], ["Ga", 0.6667, 0.3333, 0.1084], ["Ga", 0.8333, 0.6667, 0.1084], ["Ga", 0.8333, 0.1667, 0.1084], ["N", 0.1667, 0.6667, 0.1217], ["N", 0.3333, 1.0, 0.1217], ["N", 0.1667, 0.1667, 0.1217], ["N", 0.3333, 0.5, 0.1217], ["N", 0.5, 0.8333, 0.1217], ["N", 0.5, 0.3333, 0.1217], ["N", 0.6667, 0.6667, 0.1217], ["N", 0.8333, 1.0, 0.1217], ["N", 0.6667, 0.1667, 0.1217], ["N", 0.8333, 0.5, 0.1217], ["N", 0.0, 0.8333, 0.1217], ["N", 1.0, 0.3333, 0.1217], ["Ga", 0.1667, 0.6667, 0.1625], ["Ga", 0.3333, 1.0, 0.1625], ["Ga", 0.1667, 0.1667, 0.1625], ["Ga", 0.3333, 0.5, 0.1625], ["Ga", 0.5, 0.8333, 0.1625], ["Ga", 0.5, 0.3333, 0.1625], ["Ga", 0.6667, 0.6667, 0.1625], ["Ga", 0.8333, 1.0, 0.1625], ["Ga", 0.6667, 0.1667, 0.1625], ["Ga", 0.8333, 0.5, 0.1625], ["Ga", 0.0, 0.8333, 0.1625], ["Ga", 1.0, 0.3333, 0.1625], ["N", 0.0, 0.5, 0.1759], ["N", 0.1667, 0.8333, 0.1759], ["N", 0.0, 0.0, 0.1759], ["N", 0.1667, 0.3333, 0.1759], ["N", 0.3333, 0.6667, 0.1759], ["N", 0.3333, 0.1667, 0.1759], ["N", 0.5, 0.5, 0.1759], ["N", 0.6667, 0.8333, 0.1759], ["N", 0.5, 0.0, 0.1759], ["N", 0.6667, 0.3333, 0.1759], ["N", 0.8333, 0.6667, 0.1759], ["N", 0.8333, 0.1667, 0.1759], ["Ga", 0.0, 0.5, 0.2167], ["Ga", 0.1667, 0.8333, 0.2167], ["Ga", 0.0, 0.0, 0.2167], ["Ga", 0.1667, 0.3333, 0.2167], ["Ga", 0.3333, 0.6667, 0.2167], ["Ga", 0.3333, 0.1667, 0.2167], ["Ga", 0.5, 0.5, 0.2167], ["Ga", 0.6667, 0.8333, 0.2167], ["Ga", 0.5, 0.0, 0.2167], ["Ga", 0.6667, 0.3333, 0.2167], ["Ga", 0.8333, 0.6667, 0.2167], ["Ga", 0.8333, 0.1667, 0.2167], ["N", 0.1667, 0.6667, 0.2301], ["N", 0.3333, 1.0, 0.2301], ["N", 0.1667, 0.1667, 0.2301], ["N", 0.3333, 0.5, 0.2301], ["N", 0.5, 0.8333, 0.2301], ["N", 0.5, 0.3333, 0.2301], ["N", 0.6667, 0.6667, 0.2301], ["N", 0.8333, 1.0, 0.2301], ["N", 0.6667, 0.1667, 0.2301], ["N", 0.8333, 0.5, 0.2301], ["N", 0.0, 0.8333, 0.2301], ["N", 1.0, 0.3333, 0.2301], ["H", 0.3333, 1.0, 0.2513], ["H", 0.1667, 0.1667, 0.2513], ["H", 0.3333, 0.5, 0.2513], ["H", 0.5, 0.8333, 0.2513], ["H", 0.6667, 0.6667, 0.2513], ["H", 0.6667, 0.1667, 0.2513], ["H", 0.8333, 0.5, 0.2513], ["H", 0.0, 0.8333, 0.2513], ["H", 1.0, 0.3333, 0.2513], ["Pr", 0.4238, 0.2895, 0.8751], ["O", 0.5497, 0.769, 0.9145], ["O", 0.4596, 0.0266, 0.6954], ["Ga", 0.0019, 0.268, 0.8086], ["Ga", 0.1982, 0.2579, 0.7524], ["Ga", 0.4793, 0.6949, 0.9496], ["N", 0.5725, 0.9889, 0.8669], ["N", 0.3755, 0.8092, 0.8192], ["Ga", 0.2183, 0.4803, 0.7015], ["O", 0.9923, 0.5137, 0.6252], ["N", 0.8292, 0.7237, 0.8722], ["O", 0.2651, 0.7737, 0.8919], ["Ga", 0.6649, 0.8417, 0.752], ["Ga", 0.3338, 0.3668, 0.9429], ["N", 0.6581, 0.8737, 0.7899], ["N", 0.3953, 0.5466, 0.7923], ["O", 0.4747, 0.9844, 0.6282], ["Ga", 0.6311, 0.0901, 0.7106], ["Pr", 0.1824, 0.0523, 0.8168], ["N", 0.2763, 0.7266, 0.7551], ["O", 0.0488, 0.1043, 0.7364], ["Pr", 0.1543, 0.7372, 0.9364], ["O", 0.3612, 0.2036, 0.9594], ["N", 0.3666, 0.4814, 0.6835], ["Ga", 0.7214, 0.4073, 0.7063], ["O", 0.712, 0.5294, 0.7314], ["O", 0.5724, 0.4998, 0.895], ["Ga", 0.8263, 0.4806, 0.9471], ["Ga", 0.3319, 0.5931, 0.7596], ["Ga", 0.3453, 0.4849, 0.6421], ["O", 0.6844, 0.3383, 0.6238], ["O", 0.0232, 0.0002, 0.6259], ["O", 0.2459, 0.2913, 0.847], ["Pr", 0.7218, 0.6951, 0.9237], ["N", 0.16, 0.308, 0.9602], ["O", 0.8626, 0.1821, 0.9585], ["Ga", 0.3059, 0.8337, 0.7863], ["Ga", 0.0039, 0.8265, 0.6353], ["Ga", 0.1817, 0.1635, 0.6424], ["N", 0.363, 0.2743, 0.738], ["O", 0.6606, 0.3282, 0.9598], ["N", 0.135, 0.8916, 0.9654], ["Ga", 0.3247, 0.3912, 0.8154], ["Pr", 0.9764, 0.9223, 0.698], ["Ga", 0.5009, 0.171, 0.943], ["N", 0.4855, 0.1374, 0.9042], ["N", 0.4913, 0.5311, 0.956], ["N", 0.6886, 0.3568, 0.8576], ["O", 0.7997, 0.8085, 0.7355], ["Pr", 0.4912, 0.1944, 0.6518], ["N", 0.515, 0.5069, 0.6285], ["N", 0.8356, 0.6664, 0.6247], ["O", 0.713, 0.2687, 0.7308], ["Pr", 0.6051, 0.6153, 0.7016], ["Pr", 0.9567, 0.3206, 0.6515], ["O", 0.2613, 0.2692, 0.9088], ["O", 0.5111, 0.6607, 0.7414], ["Ga", 0.3501, 0.3051, 0.697], ["O", 0.5652, 0.6934, 0.8399], ["O", 0.2723, 0.9768, 0.7786], ["O", 0.4512, 0.3194, 0.8118], ["O", 0.1589, 0.8313, 0.6196], ["Pr", 0.5369, 0.4469, 0.7684], ["Pr", 0.7055, 0.0213, 0.9265], ["O", 0.1906, 0.632, 0.6966], ["Ga", 0.319, 0.9658, 0.8882], ["Pr", 0.2546, 0.7791, 0.6546], ["Pr", 0.6575, 0.9611, 0.6498], ["Ga", 0.8268, 0.5048, 0.6389], ["O", 0.6636, 0.8364, 0.962], ["O", 0.8709, 0.0939, 0.8207], ["O", 0.8885, 0.2649, 0.7781], ["O", 0.1977, 0.427, 0.7409], ["O", 0.0588, 0.3225, 0.6923], ["O", 0.0273, 0.0088, 0.8549], ["Ga", 0.1284, 0.67, 0.7296], ["Pr", 0.3052, 0.033, 0.7306], ["O", 0.1578, 0.2546, 0.792], ["Pr", 0.0527, 0.2127, 0.8779], ["O", 0.3259, 0.1626, 0.6216], ["O", 0.8139, 0.1427, 0.6235], ["O", 0.6884, 0.0003, 0.7343], ["O", 0.3388, 0.0407, 0.8501], ["Ga", 0.8221, 0.3856, 0.7661], ["N", 0.5979, 0.1351, 0.8081], ["N", 0.2331, 0.1315, 0.6794], ["O", 0.5486, 0.3608, 0.689], ["O", 0.8317, 0.4465, 0.6753], ["O", 0.7484, 0.7904, 0.6731], ["O", 0.8215, 0.6383, 0.9613], ["O", 0.0568, 0.8098, 0.6706], ["O", 0.0804, 0.4063, 0.9073], ["Ga", 0.0323, 0.3566, 0.9452], ["O", 0.3225, 0.6437, 0.6283], ["O", 0.8201, 0.2215, 0.8926], ["O", 0.086, 0.8199, 0.7285], ["N", 0.7431, 0.4587, 0.7895], ["O", 0.8968, 0.9681, 0.9113], ["O", 0.0395, 0.3708, 0.8404], ["Ga", 0.6775, 0.6834, 0.6357], ["Pr", 0.8073, 0.8535, 0.8317], ["Pr", 0.9215, 0.2162, 0.7289], ["Ga", 0.6436, 0.1775, 0.8784], ["Ga", 0.6449, 0.3209, 0.818], ["Pr", 0.1124, 0.0544, 0.9402], ["O", 0.5208, 0.0275, 0.9592], ["Ga", 0.7319, 0.531, 0.8762], ["Pr", 0.9584, 0.4554, 0.8762], ["O", 0.7771, 0.1427, 0.6856], ["O", 0.9708, 0.8523, 0.8016], ["Pr", 0.9065, 0.712, 0.7631], ["O", 0.3267, 0.6996, 0.9621], ["O", 0.961, 0.5257, 0.7439], ["O", 0.8449, 0.5293, 0.9095], ["Ga", 0.4927, 0.7312, 0.8086], ["Ga", 0.7134, 0.0637, 0.7996], ["N", 0.1502, 0.9341, 0.9046], ["Ga", 0.9902, 0.8814, 0.8844], ["Ga", 0.4763, 0.9968, 0.8342], ["N", 0.6864, 0.835, 0.6198], ["N", 0.9962, 0.4979, 0.9592], ["Pr", 0.4433, 0.7499, 0.8725], ["N", 0.1713, 0.3235, 0.6295]]}, "definitions": "The barrier for holes is the channel's valence edge less the insulator's, and that for electrons is the insulator's conduction edge less the channel's. By our own rule, the glass's valence edge passes over one filled level for every 20 anions, which in oxides usually puts it 0.2 to 0.7 eV under the highest, and with nitrogen can put it further. Its conduction edge passes over up to as many empty levels that are spread over fewer than ten atoms.", "run_times": ["r²SCAN and HSE06 on the channel's crystal in our DFT code (4 atoms): 11 s on 16 vCPUs (Intel Xeon).", "melt, quench and vibrations of the glass with PET-MAD, 6 runs (115 atoms): 2,279 to 2,431 s each on 4 vCPUs (AMD EPYC).", "r²SCAN relaxation of the glass in our DFT code, 6 runs (115 atoms): 299 to 989 s each on 16 vCPUs (AMD EPYC, Intel Xeon).", "levels of the glass in our DFT code, once with HSE06 and twice with dielectric-dependent PBE0, 6 runs (115 atoms): 320 to 1,504 s each on 16 vCPUs (AMD EPYC, Intel Xeon).", "melt and quench of the insulator on the channel with PET-MAD, 10 runs (291 atoms): 969 to 2,216 s each on 16 vCPUs (AMD EPYC).", "r²SCAN relaxation of the stack in our DFT code, 10 runs (381 atoms): 494 to 2,334 s each on 16 vCPUs (AMD EPYC, Intel Xeon)."]}